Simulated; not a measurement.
{"formula": "AgCu2AsS4", "space_group": "I-42m", "property": "core-level shift in X-ray photoemission", "of": {"line": "S 2p", "reference": "2H-TaS₂, in space group 194"}, "method": {"name": "r²SCAN without spin–orbit coupling, with a core electron taken out of one atom in a supercell of 64 atoms, and the valence electrons relaxed (ΔSCF). Our own script subtracts the reference crystal's result", "program": "VASP 6.6.1, with our DFT code and pydefect 0.10.1 for a charged supercell's images", "known_error": "In our tests on 31 lines of mostly covalent crystals with a gap and no oxygen or halogen, it missed the measured shifts by 0.3 eV on average, usually too high, and by about 0.9 in diamond, AlN and ZnS, while in ionic oxides most shifts were about 1 eV too high."}, "notes": ["The hole leaves the supercell charged. The screening part includes a correction of +0.16 eV for its periodic images, with the electrons' permittivity of 11.5 to 13.2 that our DFT code gives in r²SCAN.", "Counted from the valence band's top, as the known error's measurements of such crystals are too, a shift tells as much of that top as of the atom's charge. Counted from the Fermi level, as most spectra are, the line would lie higher by up to that top's real distance from the conduction band. The top is r²SCAN's, whose error differs between kinds of state, so a small shift between two crystals with unlike tops may be the functional's.", "A positive shift is a higher binding energy than the reference's. The initial-state part is from the level's depth in the ground state, and the screening part is positive where the hole is screened less well than in the reference. Satellites, vibrations and surfaces are left out.", "The level's depth is from the crystal's own cell, and the screening part from two runs of the supercell with the same settings, with the hole and without. There the hole's atom is a species of its own, and the others may have softer PAW files.", "The reference was calculated at its measured structure.", "The remaining notes are on the crystal's structure and ground state.", "r²SCAN puts Cu's and Ag's filled d levels too high, so such a compound's gap is typically 0.6 to 1.1 eV too narrow, and can close."], "values": {"binding_energy_from_the_valence_band_top_eV": 162.13, "binding_energy_shift_eV": 1.32, "initial_state_part_eV": 1.17, "screening_part_eV": 0.16, "counted_from": "the valence band's top", "reference_counted_from": "the Fermi level"}, "structure": {"cell": {"a": 5.53, "c": 10.172}, "sites": [["Ag", "2a", 0, 0, 0], ["Cu", "4d", 0, 0.5, 0.25], ["As", "2b", 0, 0, 0.5], ["S", "8i", 0.2265, 0.2265, 0.3661]], "relaxed_in": "r²SCAN", "starting_structure": "a calculated one from the Alexandria database"}, "ground_state": {"method": "r²SCAN", "program": "our DFT code", "energy_above_hull_meV_per_atom": 21, "magnetic_order": "none"}, "run_times": {"this_property": ["Our DFT code, r²SCAN DFPT permittivity and Born charges with their ground state (8 atoms, 200 k-points, further k-points of its own for the field's response): 39 s on 16 vCPUs (AMD EPYC).", "pydefect, image-charge correction: 2 s on 4 vCPUs (AMD EPYC).", "Its runs, timed or not, include those on its reference."]}}